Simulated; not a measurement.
{"formula": "ZnWO4", "space_group": "P2/c", "property": "the optical frequencies, with the atoms that move in each", "method": {"name": "lattice dynamics at Γ, starting from the crystal as relaxed in rev-vdW-DF2", "program": "VASP 6.6.1", "run_in": "rev-vdW-DF2", "as_run": ["VASP calculated the vibrations at Γ from displacements in rev-vdW-DF2, for the relaxed crystal."], "in_general": "The harmonic frequencies at the zone centre of the primitive cell are calculated in the ground state's own method and magnetic order, for a metal or an insulator. They leave out the longitudinal shift, anharmonicity and the rest of the zone, so they can't show that a crystal is stable. Against 15 or more crystals' measurements, r²SCAN's and HSE06's highest frequency was typically 2 or 3% off, more if soft. Our DFT code gives the force constants, or VASP the forces on displaced atoms, from which our own scripts take them. The scripts impose the crystal's symmetry and the acoustic sum rule, and find the modes."}, "notes": ["VASP calculated the vibrations at Γ from displacements in rev-vdW-DF2, for the relaxed crystal."], "values": {"lowest_optical_vibration_at_Γ_in_cm⁻¹": 87, "highest_vibration_at_Γ_without_the_longitudinal_shift_in_cm⁻¹": 874}, "structure": {"cell": {"a": 4.692, "b": 5.758, "c": 4.941, "beta": 90.61}, "sites": [["Zn", "2e", 0, 0.1797, 0.25], ["W", "2f", 0.5, 0.6815, 0.25], ["O", "4g", 0.2435, 0.124, 0.597], ["O", "4g", 0.283, 0.3947, 0.0642]], "relaxed_in": "rev-vdW-DF2", "starting_structure": "a measured one from the Crystallography Open Database"}, "notes_on_the_results": {"notes": ["Optical vibrations at Γ in cm⁻¹, each with the element that has the largest share of its kinetic energy: 87 (77% W), 118 (59% Zn), 135 (51% Zn), 140 (75% Zn), 152 (79% Zn), 163 (71% Zn), 171 (75% Zn), 186 (74% O), 189 (52% W), 234 (84% O), 253 (86% O), 267 (41% W), 267 (98% O), 269 (63% O), 306 (98% O), 308 (95% O), 327 (88% O), 330 (98% O), 348 (92% O), 391 (98% O), 416 (100% O), 444 (98% O), 494 (98% O), 497 (96% O), 527 (100% O), 535 (89% O), 641 (96% O), 649 (97% O), 689 (97% O), 739 (89% O), 767 (91% O), 832 (99% O), 874 (97% O). In a polar crystal these are the transverse frequencies.", "Each element's frequency in cm⁻¹, if one of its atoms moved in every primitive cell, all in step, with the other atoms held, as a root mean square over sites and directions: Zn 166, W 246 and O 501. The root mean square of all the frequencies at Γ, with the three acoustic ones as zero, is 426 cm⁻¹."]}, "run_times": {"this_calculation": ["VASP, rev-vdW-DF2 forces in one displaced cell for Γ phonons, 18 runs (12 atoms, 108 k-points): 2.8 to 4.4 min each on 16 vCPUs, summing to 68 min."]}}